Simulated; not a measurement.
{"formula": "ScNiAl4", "space_group": "Cmcm", "property": "electric field gradients and quadrupole couplings", "method": {"name": "r²SCAN", "program": "our DFT code", "known_error": "In our tests on 74 crystals, 83 quadrupole couplings of various elements lay typically 10% from the measured ones, and within 25% four times in five, though small ones can be far off."}, "notes": ["The gradients are for atoms at rest. Vzz is the tensor's principal value of largest size. A coupling is the size of eQVzz/h, for the isotope's tabulated quadrupole moment Q (Stone, IAEA, INDC(NDS)-0833, 2021). A site's number counts its element's sites in the structure's order.", "The gradient at Ni is less sure than the known error says. In our repeats of gradients over 0.3 × 10²¹ V/m² that passed our other checks, our DFT code's and VASP's sizes differed by over a quarter at 17 of 48 sites of Ni and 12 of 44 of Ir, against 4% of all others."], "caution": "Some of these results are doubtful; see the notes after them.", "structure": {"cell": {"a": 3.955, "b": 14.855, "c": 6.54}, "sites": [["Sc", "4c", 0, 0.378, 0.25], ["Ni", "4c", 0, 0.728, 0.25], ["Al", "4a", 0, 0, 0], ["Al", "4c", 0, 0.5728, 0.25], ["Al", "8f", 0, 0.1862, 0.0514]], "relaxed_in": "r²SCAN", "starting_structure": "a calculated one from the Alexandria database"}, "values": {"sites": {"Sc": {"Vzz_1e21_V_per_m2": 2.57, "asymmetry": 0.35, "isotope": "45Sc", "quadrupole_coupling_size_MHz": 13.7, "highest_NQR_line_MHz": 2.9}, "Ni": {"Vzz_1e21_V_per_m2": 2.14, "asymmetry": 0.92, "isotope": "61Ni", "quadrupole_coupling_size_MHz": 8.4, "highest_NQR_line_MHz": 4.76}, "Al1": {"Vzz_1e21_V_per_m2": -1.64, "asymmetry": 0.92, "Vzz_axis": "at 16° to its shortest bond (to Al)", "isotope": "27Al", "quadrupole_coupling_size_MHz": 5.8, "highest_NQR_line_MHz": 1.55}, "Al2": {"Vzz_1e21_V_per_m2": -3.63, "asymmetry": 0.19, "Vzz_axis": "along b (towards a neighbouring Ni)", "isotope": "27Al", "quadrupole_coupling_size_MHz": 12.9, "highest_NQR_line_MHz": 3.83}, "Al3": {"Vzz_1e21_V_per_m2": 1.83, "asymmetry": 0.81, "Vzz_axis": "along b", "isotope": "27Al", "quadrupole_coupling_size_MHz": 6.49, "highest_NQR_line_MHz": 1.77}}}, "ground_state": {"method": "r²SCAN", "program": "our DFT code", "energy_above_hull_meV_per_atom": 32, "magnetic_order": "none"}, "notes_on_the_results": {"notes": ["By Löwdin's projections, Al1's p orbital along the axis of Vzz holds 0.83 electrons, and the two across it 0.72 each on average; Al2's p orbital along the axis of Vzz holds 0.89 electrons, and the two across it 0.68 each on average; Al3's p orbital along the axis of Vzz holds 0.74 electrons, and the two across it 0.84 each on average. These counts move charge from anions to cations, so they compare only between sites with like neighbours, and to about 0.03 electron. In our tests such counts followed large changes of a gradient, but not always those of about 10%.", "At Sc and Ni, a coarser mesh of k-points may change the gradient by up to a quarter, or by 0.04 × 10²¹ V/m² where it is small.", "Where the asymmetry is near 1, Vzz's sign and axis say little."]}, "run_times": {"this_property": ["Our DFT code, r²SCAN single point with electric field gradients, 2 runs (12 atoms): 8 s (480 k-points) and 14 s (1,080 k-points) on 16 vCPUs (AMD EPYC).", "Our DFT code, r²SCAN single point (12 atoms, 480 k-points): 10 s on 16 vCPUs (AMD EPYC).", "Together these used 8.5 vCPU-minutes."]}}